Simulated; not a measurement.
{"formula": "Ag3TeF7", "space_group": "Cmc2_1", "property": "Bader charges", "method": {"name": "r²SCAN, with Bader's analysis of the density", "program": "our DFT code", "known_error": "In our tests on over 100 crystals, our DFT code's and VASP's mean charges of an element differed by 0.01 e in the median, and by about 0.3 e at most, in perchlorates, where our DFT code's match a calculation with all the electrons."}, "notes": ["A Bader charge is not an oxidation state: in a salt it's usually smaller, and in an alloy it also counts how the atoms share the space.", "Our own script averages the atoms' charges, and gives any maximum of the density on a bond between two like atoms of a non-metal or metalloid to those atoms.", "The values leave out spin–orbit coupling.", "The remaining notes are on the crystal's structure and ground state.", "r²SCAN puts Cu's and Ag's filled d levels too high, so such a compound's gap is typically 1 to 2 eV too narrow, and can close."], "values": {"mean_charges_e": {"Ag": 0.79, "Te": 2.74, "F": -0.73}, "mean_basin_volumes_Å3": {"Ag": 21.2, "Te": 13.4, "F": 14.4}}, "structure": {"cell": {"a": 7.532, "b": 10.508, "c": 9.1}, "sites": [["Ag", "4a", 0, 0.0319, 0], ["Ag", "8b", 0.2357, 0.2071, 0.2916], ["Te", "4a", 0, 0.4667, 0.0008], ["F", "4a", 0, 0.0818, 0.2601], ["F", "4a", 0, 0.2303, 0.8741], ["F", "4a", 0, 0.4489, 0.6862], ["F", "8b", 0.1817, 0.3974, 0.4641], ["F", "8b", 0.1952, 0.3739, 0.1042]], "relaxed_in": "r²SCAN", "starting_structure": "a calculated one from the Alexandria database"}, "ground_state": {"method": "r²SCAN", "program": "our DFT code", "energy_above_hull_meV_per_atom": 61, "magnetic_order": "none"}, "run_times": {"this_property": ["Our DFT code, r²SCAN single point with Bader charges (22 atoms, 100 k-points): 61 s on 4 vCPUs (AMD EPYC)."]}}